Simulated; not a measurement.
{"formula": "C10H10AgBF4N4S", "space_group": "P2_12_12", "property": "band gap under pressure", "method": {"name": "r²SCAN+rVV10, from cells of slightly less and more volume with the shape and atoms relaxed, at 0 K", "program": "dft", "known_error": "In our tests of r²SCAN on nine mostly stiff crystals without moments, the gap's dE/d ln V was on average 1.0 eV from the measured one and its dE/dP 7 meV per GPa, though a soft crystal's error per GPa can be many times that."}, "notes": ["Its molecules, chains or layers are only weakly bound to one another, so the modulus, and any slope per GPa, is rough.", "The remaining notes are on the crystal's structure and ground state.", "r²SCAN+rVV10 puts Cu's and Ag's filled d levels too high, so such a compound's gap is typically 0.6 to 1.1 eV too narrow, and can close."], "caution": "Some of these results are doubtful; see the notes after them.", "structure": {"cell": {"a": 7.498, "b": 8.488, "c": 10.007}, "sites": [["Ag", "2a", 0, 0, 0.0134], ["B", "2b", 0, 0.5, 0.2803], ["C", "4c", 0.0353, 0.2201, 0.744], ["C", "4c", 0.123, 0.3313, 0.6677], ["C", "4c", 0.1732, 0.0682, 0.3381], ["C", "4c", 0.1631, 0.319, 0.9322], ["C", "4c", 0.2323, 0.4387, 0.7337], ["N", "4c", 0.0546, 0.2139, 0.8773], ["N", "4c", 0.2473, 0.9306, 0.1331], ["H", "4c", 0.0555, 0.8642, 0.6994], ["H", "4c", 0.106, 0.3375, 0.5602], ["H", "4c", 0.1195, 0.1551, 0.2684], ["H", "4c", 0.179, 0.3151, 0.0398], ["H", "4c", 0.2349, 0.6277, 0.5938], ["S", "2a", 0, 0, 0.4503], ["F", "4c", 0.0393, 0.6304, 0.1993], ["F", "4c", 0.1481, 0.4654, 0.3614]], "relaxed_in": "r²SCAN+rVV10", "starting_structure": "a measured one from the Crystallography Open Database"}, "values": {"gap_slope_with_pressure_meV_per_GPa": -31.1, "gap_slope_with_log_volume_eV": 0.54, "least_direct_gap_slope_with_log_volume_eV": 0.49, "hydrostatic_bulk_modulus_GPa": 17.3}, "ground_state": {"method": "r²SCAN+rVV10", "program": "dft", "energy_above_hull_meV_per_atom": 227, "band_gap_eV": 2.91, "magnetic_order": "none"}, "notes_on_the_results": {"notes": ["With 2% less and more volume (steps of 0.02 in ln V), and the shape and atoms relaxed, the pressure changes by +0.38 and −0.31 GPa, which is a bulk modulus of 17.3 GPa. Each 1% of volume changes a by 0.42%, b by 0.52% and c by 0.05%.", "The r²SCAN+rVV10 gap changes by −11 meV when squeezed and by +11 meV when stretched, so dE/d ln V is 0.54 eV and dE/dP is −31.1 meV per GPa.", "The least direct gap changes by −10 meV when squeezed and by +10 meV when stretched, so its dE/d ln V is 0.49 eV and its dE/dP is −28.5 meV per GPa.", "Its elastic constants didn't settle whether the structure is mechanically stable, and these results are for it with its symmetry kept.", "A slope of under 1 eV in the volume is within the method's error, so even its sign is unsure."]}, "run_times": {"this_property": ["r²SCAN+rVV10 relaxation in a fixed cell, 8 runs (62 atoms, 72 k-points): from 53 s (2 steps) to 2.3 min (10 steps) on 16 vCPUs (AMD EPYC), summing to 13 min.", "r²SCAN+rVV10 single point with band energies, 3 runs (62 atoms, 3×3×3 k-mesh, bands at 44 k-points): 36 to 62 s each on 16 vCPUs (AMD EPYC), summing to 2.3 min.", "Together these used 4.2 vCPU-hours."]}}